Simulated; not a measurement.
{"formula": "Sn2TeS6", "space_group": "P-31m", "property": "Seebeck coefficient against doping and temperature", "of": {"carriers": "holes"}, "method": {"name": "Boltzmann equation at a constant relaxation time, on r²SCAN's bands with spin–orbit coupling and without rVV10", "program": "The DFT code and BoltzTraP2 26.3.1", "known_error": "In our tests on 18 doped crystals with gaps under 1 eV in r²SCAN, it missed 76 measured coefficients by 24 μV/K in the median, and nine in ten by under 100."}, "notes": ["BoltzTraP2 interpolated the bands from 141 k-points that symmetry leaves distinct, and misses further points near the edges by about 1 meV.", "Each mass is that of one parabolic band with as many holes and the same conductivity or Seebeck coefficient. Those are of the holes alone, and count the undoped crystal's own among them.", "The values without an axis are for grains of all orientations side by side.", "While one sign of carrier conducts, the coefficient depends on how the relaxation time changes with energy, and not on its length. The second set of values has scattering in proportion to the density of states, which in doped crystals missed measurements by more, nearly always falling short, and sometimes had the wrong sign.", "The highest power factor is sought among the dopings of 10¹⁷ to 10²¹ per cm³ that give the coefficient the carriers' own sign, and leave the Fermi level within 0.5 eV of the gap.", "Doping only moves the Fermi level in the static crystal's bands, which is crude at 10²¹ per cm³. Phonon drag and polarons are left out, and whether the crystal can be so doped or so heated isn't calculated.", "The remaining notes are on the crystal's structure and ground state.", "Without spin–orbit coupling, a narrow gap in r²SCAN+rVV10 of a compound of Sb, Te, Hg or Tl can be too wide as well as too narrow."], "caution": "Some of these results are doubtful; see the notes after them.", "structure": {"cell": {"a": 6.427, "c": 5.988}, "sites": [["Sn", "2c", "1/3", "2/3", 0], ["Te", "1a", 0, 0, 0], ["S", "6k", 0.3456, 0, 0.2485]], "relaxed_in": "r²SCAN+rVV10", "starting_structure": "a calculated one from the Alexandria database"}, "values": {"net_doping_per_cm3": [1e+18, 1e+19, 1e+20, 1e+21], "seebeck_coefficient_microvolt_per_K": {"300 K": [542, 344, 157, 47], "600 K": [630, 432, 240, 90], "900 K": [310, 480, 293, 122]}, "seebeck_coefficient_with_scattering_by_density_of_states_microvolt_per_K": {"300 K": [506, 309, 124, 12], "600 K": [580, 382, 189, 34], "900 K": [371, 423, 232, 63]}, "seebeck_coefficient_by_axis_microvolt_per_K": {"a": {"300 K": [564, 366, 174, 53], "600 K": [650, 453, 258, 102], "900 K": [244, 497, 311, 134]}, "c": {"300 K": [518, 321, 135, 27], "600 K": [597, 400, 207, 54], "900 K": [485, 445, 252, 82]}}, "conductivity_over_relaxation_time_1e18_per_ohm_m_s": {"300 K": [0.024, 0.24, 2.5, 24], "600 K": [0.025, 0.25, 2.5, 23], "900 K": [0.039, 0.24, 2.4, 21]}, "conductivity_over_relaxation_time_by_axis_1e18_per_ohm_m_s": {"a": {"300 K": [0.019, 0.19, 2.1, 27], "600 K": [0.023, 0.23, 2.4, 26], "900 K": [0.042, 0.24, 2.4, 25]}, "c": {"300 K": [0.035, 0.35, 3.2, 19], "600 K": [0.029, 0.28, 2.7, 17], "900 K": [0.032, 0.23, 2.2, 15]}}, "undoped_seebeck_coefficient_microvolt_per_K": {"600 K": -246, "900 K": -184}, "undoped_seebeck_coefficient_with_scattering_by_density_of_states_microvolt_per_K": {"600 K": -69, "900 K": -27}, "undoped_seebeck_coefficient_by_axis_microvolt_per_K": {"a": {"600 K": -393, "900 K": -277}, "c": {"600 K": 194, "900 K": 189}}, "undoped_conductivity_over_relaxation_time_1e18_per_ohm_m_s": {"600 K": 0.00079, "900 K": 0.034}, "undoped_conductivity_over_relaxation_time_by_axis_1e18_per_ohm_m_s": {"a": {"600 K": 0.00089, "900 K": 0.041}, "c": {"600 K": 0.00059, "900 K": 0.02}}, "undoped_carriers_of_each_sign_per_cm3": {"600 K": 1.2e+16, "900 K": 5.5e+17}, "fermi_level_below_the_valence_band_top_eV": {"300 K": [-0.1, -0.04, 0.04, 0.24], "600 K": [-0.25, -0.13, 0.0, 0.22], "900 K": [-0.41, -0.25, -0.06, 0.2]}, "conductivity_mass_in_electron_masses": {"300 K": [1.2, 1.2, 1.1, 1.2], "600 K": [1.1, 1.1, 1.1, 1.2], "900 K": [1.2, 1.2, 1.2, 1.3]}, "seebeck_mass_in_electron_masses": {"300 K": [1.5, 1.4, 1.4, 1.6], "600 K": [1.4, 1.4, 1.4, 1.6], "900 K": [1.5, 1.5, 1.5, 1.5]}, "highest_power_factor_over_relaxation_time_1e10_W_per_m_K2_s": {"300 K": 6.3, "600 K": 19, "900 K": 33}, "doping_at_that_power_factor_per_cm3": {"300 K": 1e+20, "600 K": 6e+20, "900 K": 7e+20}, "seebeck_coefficient_at_that_power_factor_microvolt_per_K": {"300 K": 133, "600 K": 112, "900 K": 144}, "gap_of_these_bands_eV": 0.97}, "ground_state": {"method": "r²SCAN+rVV10", "program": "dft", "energy_above_hull_meV_per_atom": 38, "magnetic_order": "none"}, "notes_on_the_results": {"notes": ["The undoped crystal's own electrons and holes change the coefficient by 10 μV/K or more up to 10¹⁸ per cm³ at 900 K, and the second set's often at heavier doping and lower temperature too. Those values hang on the gap, and on giving electrons and holes the same relaxation time. r²SCAN usually makes a gap too narrow. HSE06 gives these bands a gap of 1.36 eV.", "The bands have a gap of 0.97 eV, against a gap of 0.98 eV without spin–orbit coupling.", "Within 0.3 eV of their top, the valence bands have maxima at A (one valley). Valleys with a barrier of under 15 meV between them count as one.", "The undoped values hang on the gap, and the coefficient above all on the assumption that electrons and holes have the same relaxation time. At 600 K they hold only for a perfect crystal, since a real one's defects can outnumber so few carriers. At 300 K the gap is too wide for the sums to give them."]}, "run_times": {"this_property": ["r²SCAN single point, 2 runs (9 atoms): 7 s (4×4×4 k-mesh) and 16 s (252 k-points) on 4 vCPUs (AMD EPYC).", "r²SCAN single point with band energies, 4 runs (9 atoms, 4×4×4 k-mesh): from 12 s (bands at 21 k-points) to 16 s (bands at 45 k-points) on 4 vCPUs (AMD EPYC), summing to 56 s.", "r²SCAN+SOC single point with band energies, 3 runs (9 atoms, 4×4×4 k-mesh): from 5 s (bands at 14 k-points) to 14 s (bands at 130 k-points) on 16 vCPUs, summing to 32 s.", "BoltzTraP2, band interpolation and Boltzmann transport (9 atoms, 6 bands, 141 irreducible k-points): 5 s on 4 vCPUs (AMD EPYC).", "BoltzTraP2, band interpolation and search for valleys (9 atoms, 6 bands, 141 irreducible k-points): 3 s on 4 vCPUs (AMD EPYC).", "Together these used 14 vCPU-minutes."]}}